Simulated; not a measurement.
{"formula": "Sr2ScAg3Sn4", "space_group": "P-4m2", "property": "Mössbauer parameters", "of": {"nucleus": "119Sn"}, "method": {"name": "r²SCAN", "program": "dft", "known_error": "In our tests its isomer shifts missed 27 measured ones by 0.12 mm/s on average, and its splittings were typically a quarter off, and too large for tin(II)."}, "notes": ["The parameters are for atoms at rest. Velocities are for the γ ray of 23.87 keV. The splitting has the sign of eQVzz, for the excited level's tabulated quadrupole moment Q of −132 mb (Stone, IAEA, INDC(NDS)-0833, 2021). A site's number counts its element's sites in the structure's order.", "The isomer shift is against CaSnO₃ or SnO₂, from the density at the nucleus by a straight line that is fitted to the measured shifts of 27 sites. How well it ranks similar crystals hasn't been tested.", "Spin–orbit coupling is left out, which can move the gradients at and beside Sn. In our tests it moved some heavy elements' by next to nothing, and Bi's in Bi₂Se₃ by over half.", "Where the asymmetry is near 1, the signs and Vzz's axis say little."], "structure": {"cell": {"a": 4.573, "c": 12.522}, "sites": [["Sr", "2g", 0, 0.5, 0.254], ["Sc", "1a", 0, 0, 0], ["Ag", "1b", 0.5, 0.5, 0], ["Ag", "2g", 0, 0.5, 0.6403], ["Sn", "1c", 0.5, 0.5, 0.5], ["Sn", "1d", 0, 0, 0.5], ["Sn", "2g", 0, 0.5, 0.8585]], "relaxed_in": "r²SCAN", "starting_structure": "a calculated one from the Alexandria database"}, "values": {"sites": {"Sn1": {"isomer_shift_mm_per_s": 2.21, "quadrupole_splitting_mm_per_s": 1.36, "Vzz_1e21_V_per_m2": -16.5, "asymmetry": 0, "Vzz_axis": "along c"}, "Sn2": {"isomer_shift_mm_per_s": 2.22, "quadrupole_splitting_mm_per_s": 1.44, "Vzz_1e21_V_per_m2": -17.3, "asymmetry": 0, "Vzz_axis": "along c"}, "Sn3": {"isomer_shift_mm_per_s": 1.81, "quadrupole_splitting_mm_per_s": -1.69, "Vzz_1e21_V_per_m2": 18.0, "asymmetry": 0.9, "Vzz_axis": "at right angles to c"}}, "mean_isomer_shift_mm_per_s": 2.01}, "ground_state": {"method": "r²SCAN", "program": "dft", "energy_above_hull_meV_per_atom": 36, "magnetic_order": "none"}, "notes_on_the_results": {"notes": ["By Löwdin's projections, Sn1's valence shell holds 1.52 s and 2.87 p electrons, of which the p orbital along the axis of Vzz holds 1.16 electrons, and the two across it 0.85 each on average; Sn2's valence shell holds 1.52 s and 2.86 p electrons, of which the p orbital along the axis of Vzz holds 1.16 electrons, and the two across it 0.85 each on average; Sn3's valence shell holds 1.42 s and 3.48 p electrons, of which the p orbital along the axis of Vzz holds 1.04 electrons, and the two across it 1.22 each on average. These counts move charge from anions to cations, so they compare only between sites with like neighbours, and to about 0.03 electron. In our tests such counts followed large changes of a gradient, but not always those of about 10%. In a few test crystals an s electron was worth about +3.6 mm/s of shift, and a p electron −0.4."]}, "run_times": {"this_property": ["r²SCAN single point with electric field gradients, 2 runs (10 atoms): 18 s (726 k-points) and 26 s (1,568 k-points) on 16 vCPUs (AMD EPYC).", "r²SCAN single point (10 atoms, 324 k-points): 50 s on 4 vCPUs (Intel Xeon).", "Together these used 15 vCPU-minutes."]}}